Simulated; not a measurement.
{"formula": "MgV2O6", "space_group": "C2/m", "property": "relaxed structure and ground state", "method": {"name": "r²SCAN", "program": "ABINIT 10.8.3", "in_general": "The crystal is relaxed with density functional theory in ABINIT, a plane-wave PAW code, using r²SCAN, a meta-GGA functional, with spin. DFT starts from a learned potential's guess (PET-MAD or PET-OMat) where that lies near the starting structure, and from the starting structure too where the guess goes far. A few collinear magnetic orders are tried wherever a moment survives, and the relaxation keeps the starting symmetry unless such an order lowers it. All this is at 0 K, for perfectly ordered crystals, without zero-point energy, spin–orbit coupling, a Hubbard U or long-range dispersion forces. ABINIT's PAW files are the JTH set, which was made with PBE.", "caveats": ["With this program's PAW files, the formation energies of some oxides, nitrides and fluorides lay 0.04 to 0.07 eV per atom from another program's in tests."]}, "caution": "Some of these results are doubtful; see the notes after them.", "structure": {"cell": {"a": 9.322, "b": 3.459, "c": 6.748, "beta": 112.44}, "sites": [["Mg", "2a", 0, 0, 0], ["V", "4i", 0.1917, 0, 0.6551], ["O", "4i", 0.0368, 0, 0.7215], ["O", "4i", 0.3091, 0, 0.4376], ["O", "4i", 0.3474, 0, 0.8861]], "relaxed_in": "r²SCAN", "starting_structure": "a measured one from the Crystallography Open Database", "before_relaxation": {"space_group": "C2/m", "cell": {"a": 9.279, "b": 3.502, "c": 6.731, "beta": 111.77}, "sites": [["Mg", "2a", 0, 0, 0], ["V", "4i", 0.1949, 0, 0.6564], ["O", "4i", 0.0393, 0, 0.7236], ["O", "4i", 0.307, 0, 0.4348], ["O", "4i", 0.3483, 0, 0.8867]]}}, "values": {"volume_Å3_per_atom": 11.17, "density_g_per_cm3": 3.67, "formation_energy_eV_per_atom": -2.628, "band_gap_eV": 2.9, "least_direct_gap_eV": 2.91, "magnetic_order": "none"}, "measured": ["Measured at an unlisted temperature: a = 9.279 Å, b = 3.502 Å, c = 6.731 Å and β = 111.77° (Ng and Calvo, Canadian Journal of Chemistry 50, 3619, 1972; COD 1522587). The relaxed volume is 1.0% smaller. In the measured cell, the relaxed fractional coordinates put every atom within 0.03 Å of its measured place."], "notes_on_the_results": {"notes": ["Relaxed MgV₂O₆: space group C2/m, 9 atoms in the primitive cell, 11.17 Å³ per atom, 3.67 g/cm³", "Neighbours: Mg has 6 O (2 at 2.03 and 4 at 2.18 Å) [MgO₆ octahedron, angles 75 to 105°]. V has 5 O (4 at 1.67 to 1.84 and 1 at 2.14 Å) [distorted VO₅ square pyramid; 1 more O at 2.62 Å]. O1 has 1 V at 1.67 Å and 1 Mg at 2.03 Å. O2 has 3 V (2 at 1.84 and 1 at 2.14 Å, the nearest two 140° apart). O3 has 1 V at 1.68 Å and 2 Mg at 2.18 Å. The shortest V–V distance is 3.21 Å, Mg–V 3.40 Å and Mg–Mg 3.46 Å.", "DFT ends in this structure from the starting structure. From a learned potential's guess it ends in another form, which isn't clearly lower.", "Formation energy: −2.628 eV per atom, from hcp Mg (space group P6_3/mmc), bcc V (space group Im-3m) and O₂ molecules.", "Magnetism: no moments survive from a start with parallel spins.", "Band gap (r²SCAN): 2.90 eV, indirect, from a point near k = (0.48, 0.38, 0.36) to a point near k = (0.62, 0.38, −0.64). At their nearest, the two edges' k-points lie 0.10 Å⁻¹ apart. The least direct gap is 2.91 eV, at a point near k = (0.51, 0.39, −0.6). Here k is in the reciprocal axes of the conventional cell."]}, "run_times": {"this_calculation": ["ABINIT, r²SCAN single point, 4 runs (9 atoms): from 2.2 min (240 k-points) to 2.5 min (200 k-points) on 16 vCPUs (AMD EPYC), summing to 9.5 min.", "The learned potential PET-OMat, finite-difference Hessian to precondition DFT's relaxation, 3 runs (9 atoms): 9 to 10 s each on 4 vCPUs (AMD EPYC), summing to 29 s.", "ABINIT, r²SCAN relaxation, 3 runs (9 atoms): from 3.2 min (30 k-points, 4 steps) to 7.5 min (50 k-points, 5 steps) on 16 vCPUs (AMD EPYC), summing to 16 min.", "ABINIT, r²SCAN single point with band energies (9 atoms, 108 k-points, bands at 340 k-points): 4.2 min on 16 vCPUs (AMD EPYC).", "Together these used 7.8 vCPU-hours."]}}